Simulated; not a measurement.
{"formula": "BaTiO3", "space_group": "Pm-3m", "property": "the elastic constants, and the bulk, shear and Young's moduli", "method": {"name": "small strains, starting from the crystal as relaxed in RPBE", "program": "our DFT code", "run_in": "RPBE", "as_run": ["Our DFT code strained the relaxed crystal, in RPBE."], "in_general": "The cell is strained slightly along each independent direction, its atoms are relaxed, and the elastic constants are read from the stresses, in the ground state's own method and magnetic order. The moduli are Hill's means for a dense polycrystal at 0 K. They say how a perfect crystal gives at first, and nothing of when it yields or breaks. Our DFT code, VASP or ABINIT gives the forces and stresses, and our own scripts fit the constants to them. Outside our DFT code they also relax the atoms, and they correct VASP's stress for its cutoff."}, "notes": ["Our DFT code strained the relaxed crystal, in RPBE."], "structure": {"cell": {"a": 4.055}, "sites": [["Ba", "1a", 0, 0, 0], ["Ti", "1b", 0.5, 0.5, 0.5], ["O", "3c", 0, 0.5, 0.5]], "relaxed_in": "RPBE", "starting_structure": "a calculated one from the Materials Project"}, "values": {"bulk_modulus_in_GPa": 149, "shear_modulus_in_GPa": 99, "Young's_modulus_in_GPa": 242}, "notes_on_the_results": {"notes": ["Elastic constants in GPa (atoms relaxed under strains of about 1%): C₁₁ = 255, C₁₂ = 95.8, C₄₄ = 114.", "A polycrystal, by Hill's mean: bulk modulus 149 GPa, shear modulus 98.6 GPa, Young's modulus 242 GPa, Poisson's ratio 0.23."]}, "run_times": {"this_calculation": ["Our DFT code, RPBE relaxation in a fixed cell for the elastic constants, 2 runs (5 atoms, 256 k-points, 1 step): 2 s each on 4 vCPUs (AMD EPYC)."]}}